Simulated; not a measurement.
{"subject": "A step of wet etching: the Ge–H bond of Ge(GeH₃)(OH)₂–H, attacked in water by H₂O₂, as an oxidant, with 3 further water molecules", "context": "The cluster is a free molecule that stands for one site of germanium, with no lattice to hold it. The etchant is met in peroxide baths. Clusters and etchants are crossed systematically, so this needn't be a workable etch, and one step's rate isn't a film's etch rate.", "cluster_smiles": "[OH][Ge:1]([OH])([GeH3])[H:2]", "etchant_smiles": "[OH:3][OH:4]", "numbered_atoms": "1 is the centre, 2 leaves it, and 3 or an atom like it attacks, and parts from 4. Protons on N, O, S and halogens are free to move, so the names are of the starting forms.", "total_charge": 0, "method": {"search": "A learned potential (OrbMol-v2), with a correction for the solvent that we fitted to DFT, searched at random for the complexes, intermediates and saddles, with protons passing directly or by way of the other molecules. It kept only paths on which the named etchant breaks the named bond, though a water may bind the centre too, and which leave the cluster's other bonds whole. So an attack by another of the molecules, on another bond or on a capping group may be faster. Most of that search ran on a quicker network that we taught to copy the potential, which then refined the lowest. A further search sought only a 1,2-shift, in which the oxidant's O binds one end of the bond, and the other end moves on to it as the oxidant splits. All structures are closed shells, so no path by way of radicals, or of the solid's own electrons and holes, was searched.", "structures_and_vibrations": "B3LYP-D4 in PySCF, in a C-PCM continuum of water with SMD's radii (but at least 2 Å for metals), then converged the lowest candidates, followed each saddle downhill to both its ends by relaxations in short steps, and gave the vibrations, by differences of its forces. Its basis is def2-SVP on H to F, and def2-TZVP on heavier atoms without the main groups' f functions, with diffuse functions on N, chalcogens and halogens. Every structure, vibration and energy here is from DFT or beyond. ", "energies": "Final energies are single points by PySCF, in the def2-TZVPD basis with density fitting, in SMD's continuum of water at 25 °C, with SMD18's radii for Br and I and at least 2 Å for each metal. Elements past Kr have def2's scalar-relativistic core potentials, and there is no other relativity, no spin–orbit coupling and no counterpoise correction. The second continuum is C-PCM, with 1.2 times the van der Waals radii (1.32 Å for H, and at least 2.4 Å for metals) and no surface tensions. The values in a vacuum are on the same structures. There most ions with two or more negative charges don't bind their last electrons, which only the basis holds in. CCSD(T) is a composite estimate of its basis limit in a vacuum, with ωB97M-V's solvation energy added: Hartree–Fock in quadruple zeta, MP2's correlation extrapolated from triple and quadruple zeta (both by PySCF), and Psi4's DLPNO-CCSD(T) less its local MP2 in triple zeta, with its normal cut-offs, but for a tight one on pairs and looser ones on triples. The bases are jun-cc-pV(n+d)Z for H, B to F and Al to Cl, cc-pwCVnZ for the d block, and aug-cc-pwCVnZ less its highest diffuse shell for the heavier p block, with core potentials from Cu on. The d block's outer cores and the heavier p block's d shells are correlated, and other cores are frozen. On 14 small reactions of ours, the local approximation was 0.014 eV (0.6% of their mean size) from canonical CCSD(T) on average, and at most 0.04 eV (3%), and bound every complex a little too weakly.", "charges_and_bond_orders": "Charges, Wiberg's bond orders (both in intrinsic atomic orbitals) and frontier levels are ωB97M-V's in SMD. Atoms are numbered by their lines in that point's own structure, and angles are in degrees.", "free_energies": "A free energy adds to each method's energy the zero-point and thermal terms of a rigid rotor and harmonic oscillator, with Grimme's free-rotor entropy for soft modes, at 1 mol/L. Each state is the lowest arrangement that was found for it, with no symmetry number or entropy of conformers, so values are for one bond. Changes of conformer and of hydrogen bonds, the moves of protons away from an intermediate's centre or within the reactants' and products' complexes, and a metal's uptake of water are all taken to be fast.", "barriers_and_rates": "The barrier is the largest rise in free energy along the path, from the separate reactants, their complex, or any intermediate that is reached before that rise's top. B3LYP-D4, with estimated thermal terms, judges which minima off the path are so reached. But where such a minimum seemed deep enough to raise the barrier, and its way in lay within about 30 kJ/mol of that top, ωB97M-V at 25 °C settles it for all methods. Every method's barrier is along the path that is lowest by ωB97M-V, which needn't be its own lowest. Rates are Eyring's, with no tunnelling or recrossing. The continuum is that of pure water at 25 °C at every temperature, which is a rough stand-in for a hot or concentrated bath, and its own entropy is counted in the energy. Bringing molecules together costs a gas's entropy here, so a barrier from the separate reactants probably grows too fast with temperature, by roughly 15 kJ/mol in 100 K, and these rates give no reliable activation energy."}, "known_errors": "These calculations missed their check against measurements, in every method. On 31 measured rates of molecules in water, ωB97M-V's barriers are 13 kJ/mol (17%) off on average, which is over a hundredfold in rate. It orders 49 of 53 clearly different pairs of molecules' rates rightly, but its differences are about as far off as the measured ones are large. Against 19 etch rates of Si, Ge and their compounds, each taken as one site's barrier, it's 27 kJ/mol (30%) off, and orders only 16 of 21 clear pairs rightly, so it doesn't predict selectivities. Its 22 activation energies are 30 kJ/mol (51%) too low on average. No molecule tested an oxidation, fluoride's attack on Si, or any bond of Si or Ge but Si–O, and nothing tested HfO₂, ZrO₂, a low-k film or any III–V compound but AlN. For bonds of Ge, ωB97M-V rightly makes SiGe slower than Si in TMAH, but with a barrier 40 kJ/mol (46%) too high. That of Ge in H₂O₂ is 57 (83%) too high, which wrongly makes it slower than Si there, though it really etches far faster. In our oxidations by peroxides, ωB97M-V is on average 14 kJ/mol (about 12% of the barrier) above CCSD(T) at 100 highest saddles whose O–O is over 1.7 Å, by up to 49, but on average level with it at 292 shorter ones. So a barrier with a long O–O is probably too high, and its choice between two mechanisms with unlike O–O lengths is unreliable. The products' complex is the lowest oxidised form that was found, which may lie further steps beyond the last saddle. In our own tests, three new searches in place of the one, with an earlier and less thorough way of following them up, moved 102 barriers by 4 kJ/mol (6%) on average, 13 of them by over 10, and by at most 26. Converging and vibrating the structures again in a triple-zeta basis on every atom moved 21 smaller cases' barriers by 1.2 kJ/mol (1.4%) on average, and by at most 4. The forces leave out the grid's response. Adding it, on a finer grid, moved 34 structures' free energies by 0.3 kJ/mol on average (0.4% of a typical barrier), and by at most 3.", "separate_reactants": {"about": "The zero of every level is the cluster alone at 1 mol/L, and the etchant together with its waters at 1 mol/L, each in the continuum.", "cluster": {"centre": "Ge2", "centre's_charge": 1.05, "centre's_neighbours": [{"atoms": "Ge2–H6", "group": "H, which leaves", "length_ang": 1.534, "bond_order": 0.93, "charge": -0.1}, {"atoms": "Ge2–O1", "group": "OH", "length_ang": 1.823, "bond_order": 0.74, "charge": -0.89, "hydrogen_bonds_accepted": 0, "angle_from_the_leaving_atom": 103}, {"atoms": "Ge2–O3", "group": "OH", "length_ang": 1.823, "bond_order": 0.74, "charge": -0.89, "hydrogen_bonds_accepted": 0, "angle_from_the_leaving_atom": 103}, {"atoms": "Ge2–Ge4", "group": "GeH₃", "length_ang": 2.439, "bond_order": 0.94, "charge": 0.25, "angle_from_the_leaving_atom": 121}], "highest_filled_eV": -9.793, "lowest_empty_eV": 1.009}, "etchant_with_its_waters": {"molecules": "H₂O₂ + 3 H₂O", "highest_filled_eV": -10.452}}, "mechanism": "oxidation in several steps", "lowest_path_found": [{"point": "the reactants' complex", "molecules": "Ge₂H₆O₂ + H₂O₂ + 3 H₂O", "free_energy_at_25_C_kJ_per_mol": {"ωB97M-V": 17.9, "PBE0-D3(BJ)": 13.3, "r²SCAN-D4": 10.7, "LC-ωPBE-D3(BJ)": 19.9, "ωB97M-V in C-PCM": 14.8}, "energy_without_thermal_terms_by_ωB97M-V_kJ_per_mol": -44.4, "centre": "Ge2", "centre's_charge": 1.02, "centre's_neighbours": [{"atoms": "Ge2–H5", "group": "H, which leaves", "length_ang": 1.538, "bond_order": 0.92, "charge": -0.09}, {"atoms": "Ge2–O1", "group": "OH", "length_ang": 1.83, "bond_order": 0.72, "charge": -0.86, "hydrogen_bonds_accepted": 1, "angle_from_the_leaving_atom": 108}, {"atoms": "Ge2–O3", "group": "OH", "length_ang": 1.824, "bond_order": 0.74, "charge": -0.85, "hydrogen_bonds_accepted": 1, "angle_from_the_leaving_atom": 103}, {"atoms": "Ge2–Ge4", "group": "GeH₃", "length_ang": 2.435, "bond_order": 0.95, "charge": 0.28, "angle_from_the_leaving_atom": 121}]}, {"point": "saddle 1", "what": "Between the two ends of its descents, Ge2–O7 forms, H17 moves from O7 to O8 and H19 moves from O8 to O10.", "unstable_mode_per_cm": "727i", "that_mode_mostly_changes": ["O8–H19", "O10–H19"], "free_energy_at_25_C_kJ_per_mol": {"ωB97M-V": 87.6, "PBE0-D3(BJ)": 79.2, "r²SCAN-D4": 63.1, "LC-ωPBE-D3(BJ)": 88.8, "ωB97M-V in C-PCM": 83.7}, "energy_without_thermal_terms_by_ωB97M-V_kJ_per_mol": 30.3, "note": "By ωB97M-V, with the thermal terms, it lies under a neighbouring minimum, and so is no barrier from that side.", "centre": "Ge2", "centre's_charge": 1.0, "centre's_neighbours": [{"atoms": "Ge2–H5", "group": "H, which leaves", "length_ang": 1.54, "bond_order": 0.89, "charge": -0.12}, {"atoms": "Ge2–O1", "group": "OH", "length_ang": 1.923, "bond_order": 0.57, "charge": -0.89, "hydrogen_bonds_accepted": 1, "angle_from_the_leaving_atom": 90}, {"atoms": "Ge2–O3", "group": "OH", "length_ang": 1.878, "bond_order": 0.63, "charge": -0.82, "hydrogen_bonds_accepted": 2, "angle_from_the_leaving_atom": 119}, {"atoms": "Ge2–Ge4", "group": "GeH₃", "length_ang": 2.434, "bond_order": 0.94, "charge": 0.26, "angle_from_the_leaving_atom": 126}, {"atoms": "Ge2–O7", "group": "O(O)", "length_ang": 2.123, "bond_order": 0.36, "charge": -0.52, "hydrogen_bonds_accepted": 1, "angle_from_the_leaving_atom": 80}], "other_changing_bonds": [{"atoms": "O7–H17", "length_ang": 1.459, "bond_order": 0.24}, {"atoms": "O8–H17", "length_ang": 1.059, "bond_order": 0.61}, {"atoms": "O8–H19", "length_ang": 1.214, "bond_order": 0.42}, {"atoms": "O10–H19", "length_ang": 1.21, "bond_order": 0.42}]}, {"point": "intermediate 1", "what": "an adduct", "molecules": "Ge₂H₇O₄⁻ + H₃O⁺ + 2 H₂O", "free_energy_at_25_C_kJ_per_mol": {"ωB97M-V": 87.9, "PBE0-D3(BJ)": 82.1, "r²SCAN-D4": 66.3, "LC-ωPBE-D3(BJ)": 92.3, "ωB97M-V in C-PCM": 86.9}, "energy_without_thermal_terms_by_ωB97M-V_kJ_per_mol": 20.9, "centre": "Ge2", "centre's_charge": 1.02, "centre's_neighbours": [{"atoms": "Ge2–H5", "group": "H, which leaves", "length_ang": 1.541, "bond_order": 0.9, "charge": -0.12}, {"atoms": "Ge2–O1", "group": "OH", "length_ang": 1.93, "bond_order": 0.56, "charge": -0.89, "hydrogen_bonds_accepted": 1, "angle_from_the_leaving_atom": 101}, {"atoms": "Ge2–O3", "group": "OH", "length_ang": 1.89, "bond_order": 0.62, "charge": -0.81, "hydrogen_bonds_accepted": 1, "angle_from_the_leaving_atom": 107}, {"atoms": "Ge2–Ge4", "group": "GeH₃", "length_ang": 2.458, "bond_order": 0.91, "charge": 0.22, "angle_from_the_leaving_atom": 122}, {"atoms": "Ge2–O6", "group": "O(O)", "length_ang": 2.07, "bond_order": 0.42, "charge": -0.54, "hydrogen_bonds_accepted": 1, "angle_from_the_leaving_atom": 95}]}, {"point": "saddle 2", "what": "Between the two ends of its descents, H5–O7 forms, Ge2–H5 breaks and O6–O7 breaks.", "unstable_mode_per_cm": "709i", "that_mode_mostly_changes": ["H5–O7"], "free_energy_at_25_C_kJ_per_mol": {"ωB97M-V": 146.0, "PBE0-D3(BJ)": 132.6, "r²SCAN-D4": 101.2, "LC-ωPBE-D3(BJ)": 168.1, "ωB97M-V in C-PCM": 142.1}, "energy_without_thermal_terms_by_ωB97M-V_kJ_per_mol": 91.1, "centre": "Ge2", "centre's_charge": 1.1, "centre's_neighbours": [{"atoms": "Ge2–H5", "group": "H, which leaves", "length_ang": 1.613, "bond_order": 0.66, "charge": -0.05}, {"atoms": "Ge2–O1", "group": "OH", "length_ang": 1.858, "bond_order": 0.64, "charge": -0.81, "hydrogen_bonds_accepted": 2, "angle_from_the_leaving_atom": 115}, {"atoms": "Ge2–O3", "group": "OH", "length_ang": 1.865, "bond_order": 0.66, "charge": -0.92, "hydrogen_bonds_accepted": 0, "angle_from_the_leaving_atom": 98}, {"atoms": "Ge2–Ge4", "group": "GeH₃", "length_ang": 2.432, "bond_order": 0.93, "charge": 0.25, "angle_from_the_leaving_atom": 126}, {"atoms": "Ge2–O7", "group": "O(O)", "length_ang": 2.016, "bond_order": 0.45, "charge": -0.54, "hydrogen_bonds_accepted": 0, "angle_from_the_leaving_atom": 54}], "other_changing_bonds": [{"atoms": "H5–O7", "length_ang": 1.689, "bond_order": 0.21}, {"atoms": "O6–O7", "length_ang": 1.7, "bond_order": 0.67}]}, {"point": "the products' complex", "molecules": "Ge₂H₆O₃ + 4 H₂O", "free_energy_at_25_C_kJ_per_mol": {"ωB97M-V": -362.9, "PBE0-D3(BJ)": -361.7, "r²SCAN-D4": -365.5, "LC-ωPBE-D3(BJ)": -360.9, "ωB97M-V in C-PCM": -364.9}, "energy_without_thermal_terms_by_ωB97M-V_kJ_per_mol": -429.4, "centre": "Ge2", "centre's_charge": 1.33, "centre's_neighbours": [{"atoms": "Ge2–H5", "group": "H(O), which leaves", "length_ang": 4.426, "bond_order": 0, "charge": 0.39}, {"atoms": "Ge2–O1", "group": "OH", "length_ang": 1.83, "bond_order": 0.69, "charge": -0.85, "hydrogen_bonds_accepted": 1}, {"atoms": "Ge2–O3", "group": "OH", "length_ang": 1.798, "bond_order": 0.78, "charge": -0.9, "hydrogen_bonds_accepted": 0}, {"atoms": "Ge2–Ge4", "group": "GeH₃", "length_ang": 2.432, "bond_order": 0.93, "charge": 0.29}, {"atoms": "Ge2–O9", "group": "OH", "length_ang": 1.788, "bond_order": 0.8, "charge": -0.9, "hydrogen_bonds_accepted": 0}]}], "barrier": {"at_25_C_kJ_per_mol": {"ωB97M-V": 146.0, "PBE0-D3(BJ)": 132.6, "r²SCAN-D4": 101.2, "LC-ωPBE-D3(BJ)": 168.1, "ωB97M-V in C-PCM": 142.1}, "range_over_the_methods_kJ_per_mol": 66.9, "that_range_as_percent_of_ωB97M-V's_barrier": 46, "by_ωB97M-V_it_runs": "from the separate reactants to saddle 2", "its_parts_by_ωB97M-V_kJ_per_mol": {"energy_in_a_vacuum": 22.4, "the_continuum": 68.7, "zero_point_energy": 0.9, "thermal_enthalpy": -1.8, "minus_T_times_entropy": 55.8}, "the_same_rise_by_the_structures'_B3LYP-D4_kJ_per_mol": 127.6}, "rates": [{"celsius": 25, "barrier_by_ωB97M-V_kJ_per_mol": 146.0, "log10_of_the_rate_per_second_with_1_mol_per_L_of_etchant": {"ωB97M-V": -12.8, "PBE0-D3(BJ)": -10.4, "r²SCAN-D4": -4.9, "LC-ωPBE-D3(BJ)": -16.7, "ωB97M-V in C-PCM": -12.1}, "log10_of_the_dilute_rate_constant_from_the_separate_reactants_by_ωB97M-V_L_per_mol_s": -12.8}, {"celsius": 80, "barrier_by_ωB97M-V_kJ_per_mol": 156.7, "log10_of_the_rate_per_second_with_1_mol_per_L_of_etchant": {"ωB97M-V": -10.3, "PBE0-D3(BJ)": -8.3, "r²SCAN-D4": -3.7, "LC-ωPBE-D3(BJ)": -13.6, "ωB97M-V in C-PCM": -9.7}}], "another_path": {"mechanism": "oxidation in one step", "points": ["the reactants' complex", {"point": "saddle 3", "what": "Between the two ends of its descents, Ge2–O7 forms, H5–O7 forms, Ge2–H5 breaks, O6–O7 breaks, H17 moves from O7 to O8, H19 moves from O8 to O10, H21 moves from O9 to O6 and H22 moves from O10 to O9.", "unstable_mode_per_cm": "932i", "that_mode_mostly_changes": ["H5–O7", "Ge2–H5"], "free_energy_at_25_C_kJ_per_mol": {"ωB97M-V": 161.9, "PBE0-D3(BJ)": 126.1, "r²SCAN-D4": 82.2, "LC-ωPBE-D3(BJ)": 188.0, "ωB97M-V in C-PCM": 159.3}, "energy_without_thermal_terms_by_ωB97M-V_kJ_per_mol": 111.4, "centre": "Ge2", "centre's_charge": 1.06, "centre's_neighbours": [{"atoms": "Ge2–H5", "group": "H, which leaves", "length_ang": 1.675, "bond_order": 0.57, "charge": 0.01}, {"atoms": "Ge2–O1", "group": "OH", "length_ang": 1.802, "bond_order": 0.79, "charge": -0.9, "hydrogen_bonds_accepted": 0, "angle_from_the_leaving_atom": 104}, {"atoms": "Ge2–O3", "group": "OH", "length_ang": 1.81, "bond_order": 0.77, "charge": -0.89, "hydrogen_bonds_accepted": 0, "angle_from_the_leaving_atom": 104}, {"atoms": "Ge2–Ge4", "group": "GeH₃", "length_ang": 2.446, "bond_order": 0.93, "charge": 0.32, "angle_from_the_leaving_atom": 118}, {"atoms": "Ge2–O7", "group": "OH(O)", "length_ang": 2.917, "bond_order": 0.11, "charge": -0.46, "hydrogen_bonds_accepted": 0, "angle_from_the_leaving_atom": 14}], "other_changing_bonds": [{"atoms": "H5–O7", "length_ang": 1.348, "bond_order": 0.31}, {"atoms": "O6–O7", "length_ang": 1.783, "bond_order": 0.64}]}, "the products' complex"], "barrier_at_25_C_kJ_per_mol": {"ωB97M-V": 161.9, "PBE0-D3(BJ)": 126.1, "r²SCAN-D4": 82.2, "LC-ωPBE-D3(BJ)": 188.0, "ωB97M-V in C-PCM": 159.3}}, "net_reaction": {"about": "That bond's reaction with the neutral reagent, between separate molecules in the continuum with no explicit water, each at 1 mol/L but for water, which is pure. The path's own products may differ from these, as by taking up water. Against eight measured equilibria, ωB97M-V's net reactions are 28 kJ/mol (109%) too favourable for the four in which HF replaces a borate's OH, and 6 (47%) off on average for the rest.", "smiles": "OO + [OH][GeH]([OH])[GeH3] >> O + [OH][Ge]([OH])([OH])[GeH3]", "free_energy_at_25_C_kJ_per_mol": {"ωB97M-V": -383.8, "PBE0-D3(BJ)": -378.7, "r²SCAN-D4": -382.3, "LC-ωPBE-D3(BJ)": -384.0, "CCSD(T)": -395.0, "ωB97M-V in C-PCM": -377.8}, "energy_without_thermal_terms_by_ωB97M-V_kJ_per_mol": -399.2}, "other_saddles_or_held_points": {"about": "These are the structures' own B3LYP-D4 energies, with no thermal terms, above the reactants' complex. None is on the paths above.", "list": [{"between": ["the reactants' complex", "an adduct"], "is_a_saddle": true, "energy_kJ_per_mol": 82.4, "changing_bonds_ang": ["Ge–O 2.58", "O–H 1.16", "O–H 1.40", "O–H 1.27", "O–H 1.08"]}, {"between": ["an adduct", "a side reaction's product"], "is_a_saddle": true, "energy_kJ_per_mol": 84.2, "changing_bonds_ang": ["Ge–O 2.57", "O–H 1.39", "O–H 1.26", "O–H 1.08", "O–H 1.17"]}]}, "starts_in_the_search": 12675, "series": ["Ge–H, with OH or GeH₃ on the centre, in which what changes is the number of GeH₃ groups on the centre", "Ge(GeH₃)–H, with H or OH on the centre, in which what changes is the number of OH groups on the centre", "Ge(GeH₃)(OH)₂–H with each etchant"], "structures_ang": {"the separate cluster": ["O -1.047 -1.792 -0.688", "Ge -0.960 -0.060 -0.128", "O -1.459 -0.061 1.626", "Ge 1.295 0.834 -0.391", "H -0.234 -2.281 -0.481", "H -2.161 0.590 -0.828", "H -0.713 -0.266 2.212", "H 1.329 2.286 0.114", "H 2.259 -0.032 0.440", "H 1.692 0.783 -1.876"], "the reactants' complex": ["O 1.560 -0.460 0.452", "Ge 1.218 1.293 0.851", "O -0.546 1.282 1.317", "Ge 1.633 2.573 -1.178", "H 1.929 1.636 2.171", "O -0.124 -1.884 2.231", "O -1.048 -0.925 2.786", "O -0.166 -1.180 -1.523", "O -1.528 -2.849 0.169", "O -1.901 0.903 -1.042", "H 1.134 -1.027 1.136", "H -1.109 1.203 0.505", "H 1.067 1.793 -2.375", "H 3.148 2.777 -1.348", "H 0.931 3.935 -1.051", "H -0.662 -2.313 1.502", "H -0.876 -0.102 2.244", "H 0.249 -1.411 -2.368", "H 0.571 -0.933 -0.904", "H -1.370 -3.786 -0.023", "H -1.068 -2.352 -0.551", "H -1.737 1.645 -1.644", "H -1.305 0.182 -1.356"], "saddle 1": ["O 0.132 1.388 -1.772", "Ge -0.629 0.722 -0.137", "O -0.432 -1.069 -0.667", "Ge -2.929 1.496 -0.322", "H 0.500 1.398 0.662", "O -1.679 -1.429 1.683", "O -0.879 -0.218 1.750", "O 1.462 -0.963 2.278", "O 2.721 0.606 -1.500", "O 2.068 -1.506 0.001", "H -0.347 1.102 -2.565", "H -0.618 -1.172 -1.613", "H -3.448 1.203 -1.745", "H -2.975 3.018 -0.087", "H -3.842 0.801 0.704", "H -1.424 -1.763 0.795", "H 0.457 -0.667 2.127", "H 1.454 -1.766 2.823", "H 1.848 -1.243 1.161", "H 3.181 1.351 -1.083", "H 1.795 0.935 -1.673", "H 2.458 -0.709 -0.467", "H 1.126 -1.514 -0.352"], "intermediate 1": ["O 2.305 0.276 -0.621", "Ge 0.491 0.573 -1.208", "O 0.285 -1.303 -1.299", "Ge 0.141 2.124 0.666", "H 0.729 1.060 -2.652", "O -1.573 0.611 -1.363", "O -2.090 -0.362 -2.320", "O -0.128 -1.990 1.056", "O 2.087 -0.892 1.793", "O -2.279 -0.540 0.996", "H 2.776 -0.335 -1.209", "H -0.546 -1.463 -1.789", "H -1.201 2.876 0.566", "H 0.181 1.384 2.016", "H 1.280 3.165 0.656", "H 2.245 -0.430 0.917", "H -2.010 0.105 -3.171", "H 0.058 -1.808 0.024", "H -0.954 -1.415 1.215", "H 0.683 -1.550 1.499", "H 2.007 -0.179 2.444", "H -2.091 -0.074 0.133", "H -2.396 0.167 1.650"], "saddle 2": ["O -0.366 -0.040 -1.341", "Ge -1.160 1.147 -0.153", "O -2.493 1.775 -1.297", "Ge 0.176 3.153 0.174", "H -2.118 0.461 0.950", "O 1.014 -0.501 1.815", "O -0.554 -0.002 1.389", "O 0.614 -3.040 1.491", "O -0.621 -2.727 -0.893", "O 2.205 -0.031 -0.467", "H -0.574 0.208 -2.257", "H -3.212 1.131 -1.396", "H 0.555 3.744 -1.197", "H -0.636 4.194 0.967", "H 1.452 2.798 0.954", "H 1.536 -0.273 0.973", "H 0.875 -1.511 1.762", "H -0.027 -3.412 2.116", "H -0.539 -1.759 -1.088", "H 0.141 -3.004 0.615", "H -0.167 -3.172 -1.625", "H 2.553 0.872 -0.528", "H 1.348 -0.013 -0.963"], "the products' complex": ["O 0.246 0.678 -1.900", "Ge 1.464 -0.012 -0.721", "O 0.764 -1.549 -0.103", "Ge 3.682 -0.399 -1.641", "H -1.698 -0.946 2.231", "O -1.939 -1.403 0.528", "O -1.509 -0.495 3.088", "O -0.953 1.835 1.636", "O 1.483 1.227 0.567", "O -2.181 0.992 -0.731", "H 0.194 0.156 -2.717", "H -0.198 -1.496 0.113", "H 3.531 -1.331 -2.852", "H 4.546 -1.051 -0.553", "H 4.263 0.958 -2.065", "H -2.206 -0.595 0.024", "H -0.691 -0.903 3.410", "H -1.352 0.933 -1.270", "H 0.590 1.431 0.955", "H -2.522 -2.117 0.230", "H -1.507 1.657 0.845", "H -2.867 1.355 -1.311", "H -1.139 1.075 2.235"], "saddle 3": ["O 0.560 1.913 0.623", "Ge 1.097 1.188 -0.938", "O -0.228 1.410 -2.150", "Ge 3.180 2.224 -1.695", "H 1.109 -0.462 -0.651", "O -0.255 -3.074 0.402", "O 0.473 -1.569 -0.217", "O -1.922 -0.475 -0.944", "O -0.948 -1.740 2.655", "O -1.712 0.597 1.529", "H -0.256 1.482 0.978", "H -0.980 0.824 -1.914", "H 3.622 1.491 -2.968", "H 4.208 2.061 -0.568", "H 2.879 3.704 -1.974", "H 0.588 -3.546 0.510", "H -0.426 -1.270 -0.533", "H -2.714 -0.991 -1.153", "H -2.076 -0.061 -0.058", "H -1.649 -2.233 3.107", "H -0.702 -2.295 1.866", "H -1.474 -0.233 2.025", "H -2.373 1.057 2.068"]}, "run_times": ["search by a learned potential (OrbMol-v2) plus a model of solvation, 4 runs (11 to 23 atoms): 94 to 1,598 s each on 16 vCPUs (AMD EPYC).", "convergence of saddles, with the descents to their ends, by B3LYP-D4 in C-PCM water, in PySCF, 9 runs (23 atoms): 55 to 915 s each on 8 vCPUs (AMD EPYC, Intel Xeon).", "relaxation of the lowest candidates by B3LYP-D4 in C-PCM water, in PySCF, 4 runs (23 atoms): 85 to 418 s each on 8 vCPUs (AMD EPYC, Intel Xeon).", "search by a learned potential (OrbMol-v2) plus a model of solvation (23 atoms): 284 s on 32 vCPUs (Intel Xeon).", "vibrations by B3LYP-D4 in C-PCM water, in PySCF, 6 runs (23 atoms): 485 to 815 s each on 16 vCPUs (AMD EPYC, Intel Xeon).", "def2-TZVPD single points in PySCF, in four functionals in SMD water, and in ωB97M-V also in C-PCM and a vacuum, 12 runs (3 to 23 atoms): 18 to 1,058 s each on 4 vCPUs (AMD EPYC, Intel Xeon).", "search by a learned potential (OrbMol-v2) plus a model of solvation, 3 runs (3 to 10 atoms): 10 to 240 s each on 4 vCPUs (AMD EPYC).", "relaxation of the lowest candidates by B3LYP-D4 in C-PCM water, in PySCF, 5 runs (3 to 13 atoms): 17 to 159 s each on 4 vCPUs (AMD EPYC).", "vibrations by B3LYP-D4 in C-PCM water, in PySCF, 5 runs (3 to 13 atoms): 7 to 210 s each on 4 vCPUs (AMD EPYC, Intel Xeon)."]}